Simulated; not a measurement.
{"formula": "CsCuCdCl6", "space_group": "P312", "property": "effective masses", "method": {"name": "r²SCAN+rVV10 without spin–orbit coupling or phonons, as the bare bands' conductivity masses, averaged over each edge's carriers at 300 K", "program": "The DFT code and BoltzTraP2 26.3.1"}, "notes": ["A carrier's mass is the harmonic mean over directions.", "The distance to the next band is the least at one k-point, among the states within 0.1 eV of the edge.", "Spin–orbit coupling splits a degenerate valence top, and can make the holes' density-of-states mass lighter.", "The moments are held in their order, which a real crystal may have lost at 300 K. Another order, even of nearly the same energy, can halve or double a heavy mass.", "Values are capped at 50 mₑ. A heavier mass is only rough, and the interpolation's noise can make it far too light.", "The remaining notes are on the crystal's structure and ground state.", "Without a U, the gap in r²SCAN+rVV10 of a compound with moments on an open d shell can be several times too narrow.", "r²SCAN+rVV10 can choose the wrong magnetic order, or give one to a crystal that really has none."], "caution": "Some of these results are doubtful; see the notes after them.", "values": {"electron_mass_mₑ": 24, "electron_masses_by_direction_mₑ": {"in the ab plane": 16, "along c": "over 50"}, "electron_density_of_states_mass_mₑ": 15, "effective_density_of_conduction_states_at_300_K_per_cm3": 1.5e+21, "distance_to_the_next_conduction_band_of_its_spin_eV": 0.03, "hole_mass_mₑ": 10, "hole_masses_by_direction_mₑ": {"in the ab plane": 7.1, "along c": "over 50"}, "hole_density_of_states_mass_mₑ": 18, "effective_density_of_valence_states_at_300_K_per_cm3": 1.8e+21, "distance_to_the_next_valence_band_of_its_spin_eV": 0.0}, "structure": {"cell": {"a": 6.446, "c": 7.704}, "sites": [["Cs", "1a", 0, 0, 0], ["Cu", "1d", "1/3", "2/3", 0.5], ["Cd", "1f", "2/3", "1/3", 0.5], ["Cl", "6l", 0.031, 0.3808, 0.3198]], "relaxed_in": "r²SCAN+rVV10", "starting_structure": "a calculated one from the Alexandria database"}, "ground_state": {"method": "r²SCAN+rVV10", "program": "dft", "energy_above_hull_meV_per_atom": 81, "magnetic_order": "antiferromagnetic", "kind_of_order_is_decided_in_this_method": false}, "notes_on_the_results": {"notes": ["Electrons: 16.2 mₑ in the ab plane and 3600 along c, with a harmonic mean of 24.3. Their density-of-states mass, with all bands and valleys, is 15.2 mₑ. At the edge's own wavevector, the next band of its spin lies 0.14 eV higher. Among the states within 0.1 eV of the edge, that vertical distance falls to about 0.03 eV.", "Holes: 7.08 mₑ in the ab plane and 200 along c, with a harmonic mean of 10.4. Their density-of-states mass, with all bands and valleys, is 17.5 mₑ. Two bands of one spin meet at the edge, to within 5 meV.", "The gap of these bands, 0.92 eV, is well under HSE06's, 1.78, but HSE06 can overstate the gaps of such compounds, so either may be the nearer.", "The magnetic cell is twice as large as the crystal's primitive cell. That folds the bands, so the next band can be the same one, brought from another wavevector.", "The remaining notes are on the crystal's structure and ground state.", "The magnetic order is undecided, since the lowest states are too close to rank with confidence.", "The gap depends on the order: in r²SCAN+rVV10 and on the same k-points, another state, with a net moment of 2.0 μB per formula unit, has a gap that is 0.05 eV narrower."], "on_the_method": {"known_error": "We have no test on magnets or on bands as narrow as its electrons' and holes', whose masses depend strongly on the functional, and whose real carriers often hop as small polarons."}}, "run_times": {"this_property": ["r²SCAN+rVV10 single point with band energies, 6 runs (18 atoms, 96 k-points, spin-polarised): from 33 s (bands at 2 k-points) to 4.9 min (bands at 320 k-points) on 16 vCPUs (Intel Xeon), summing to 12 min.", "BoltzTraP2, band interpolation and Boltzmann transport (18 atoms, 22 bands, 138 irreducible k-points): 5 s on 4 vCPUs (Intel Xeon).", "Together these used 3.3 vCPU-hours."]}}